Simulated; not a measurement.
{"material": "amorphous SiO₂/largely crystalline HfO₂ with an oxide layer of 75% Tc and 25% Ge", "family": "dipole layers between amorphous silica and largely crystalline hafnia", "design": {"dopant": "Ge", "codopant": "Tc", "share": 75}, "added_cations_1e14_per_cm2": {"Ge": 1.81, "Tc": 5.44}, "method": "Learned potentials made this structure. NEP89 quenched the two films, and PET-MAD relaxed them, and then, with every mass set to 25 u, melted the middle of the stack at 5000 K, held it at 3200 K for 4.5 ps, cooled it to 1400 K in 9 ps and then to 100 K, and relaxed it. r²SCAN at 500 eV (PAW, Γ point, dipole correction) then relaxed it for up to 12 steps, towards 0.12 eV/Å. Atoms tagged 0 stayed where the potentials put them, and those tagged 2 moved as one body. The undoped stacks' and crystalline oxides' values were calculated beforehand in the DFT code, with the same PAW files. A threshold shift is the vacuum step of a blank, which is the same stack with a layer of HfO₂, less this stack's. In trials with Tc alone, no chain of bonds joined the silica to the hafnia in 8 of 11 cells. The shift of such a cell is that of two separate faces with the oxide between them, and not of a bonded gate stack.", "check_against_measurements": "This method missed its check: for six elements, differences between mean shifts were 0.32 V off, where 0.25 was allowed and predicting no change gives 0.44. That supports a large change's direction, and not its size. The other quantities are unchecked. No measured shift was compared for Ge. No measured shift was compared for Tc.", "limits": "There is no silicon channel, gate metal or fixed charge, and the layer was put at the interface by hand. The potentials have no explicit long-range electrostatics. PET-MAD's energies favour large dipoles more than r²SCAN's do, so it probably exaggerates differences between layers. The slab's free faces can set its gap. The melt's height is fixed by an assumed volume for each oxide, which the added thickness mostly repeats.", "note": "This is one small glass. Its step scatters from glass to glass by 0.6 to 1.2 V, depending on the layer, so only the mean of many is a prediction. A state's shares are as the DFT code divides it among the atoms, and another division would give other shares.", "zero_of_the_shifts": "The blank only adds HfO₂ to HfO₂, which should shift nothing, yet its vacuum step lies 0.26 ± 0.05 V from that of the stack with no layer, for an unknown cause. So the zero of these shifts is unsure by about that much, and those from the blank were mostly more negative than the measured ones.", "left_out_of_the_mean_because": "the gap was under 0.2 eV", "r2SCAN": {"vacuum_step_hafnia_less_silica_eV": -1.113, "slab_gap_eV": 0.095, "highest_filled_state_shares": {"O": 0.95, "Si": 0.0, "Hf": 0.04, "Ge": 0.0, "Tc": 0.0}, "lowest_empty_state_shares": {"O": 0.49, "Si": 0.01, "Hf": 0.0, "Ge": 0.0, "Tc": 0.5}, "threshold_shift_V": 0.147, "largest_force_left_eV_per_angstrom": 0.812, "dopants": {"Ge": {"effective_coordination_number": 3.99, "oxygen_bond_angstrom": 1.745, "share_of_its_oxygens_on_Si": 0.71, "share_of_its_oxygens_on_Hf": 0.14}, "Tc": {"effective_coordination_number": 4.03, "oxygen_bond_angstrom": 1.731, "share_of_its_oxygens_on_Si": 0.12, "share_of_its_oxygens_on_Hf": 0.5}}, "Si_O_Si_bridges": 43, "oxygens_on_one_Si": 11, "O_O_bonds": 0}, "structure_from_the_learned_potentials": {"cell_angstrom": [10.5, 10.5, 32.0], "elements": "O Si Si Si O O O Si O O O O O O O Si O O Si Si O O Si O O Si O O Si O Si O Si O Si O O O Si O O O O O Si Si O O O Si O O O O Si O O Si O O O O O Si O Si O Si Si Si O O O O Hf O O O Hf Hf O Hf O Hf Hf O O Hf O O O O Hf O O O O Hf Hf O O O Hf O O Hf O O O O Hf O Hf Hf O O Hf Hf Hf O O O O O O O O O Hf O O Hf Hf Hf Hf O O O O Hf O O O O O O Ge O Tc O Tc O O O Tc O Ge O O O O O O O O Tc O O O O O O Tc O Tc O O", "tags": "000101011001010100111011011100010111100000010000100101010111101011000101121212111112222212121112122222221121222112121211212212111121221211222111111111111111111111111111111111111", "positions_angstrom": [[7.743, 0.365, 5.83], [9.655, 6.299, 8.449], [7.18, 1.645, 6.705], [8.032, 7.333, 10.954], [1.966, 5.513, 6.032], [2.668, 3.854, 9.986], [10.245, 7.582, 7.664], [2.451, 9.133, 10.551], [1.958, 0.07, 11.166], [6.762, 8.245, 5.636], [7.498, 1.3, 8.283], [9.918, 0.377, 10.634], [8.402, 5.485, 7.798], [2.345, 0.975, 14.47], [0.429, 5.288, 8.371], [9.274, 0.345, 14.299], [3.124, 0.401, 7.057], [3.268, 7.054, 7.795], [0.773, 8.273, 14.839], [2.017, 3.739, 11.594], [3.827, 9.056, 13.644], [9.973, 4.476, 6.079], [5.051, 7.563, 10.969], [6.568, 7.869, 10.464], [5.882, 6.712, 7.623], [1.228, 6.745, 12.199], [8.784, 8.609, 11.608], [7.355, 10.39, 10.401], [1.796, 0.036, 7.927], [5.55, 1.588, 6.506], [4.544, 6.226, 8.381], [10.18, 6.345, 12.382], [3.195, 3.532, 8.473], [9.054, 6.786, 9.84], [10.423, 3.308, 14.06], [2.049, 9.036, 15.665], [0.934, 2.537, 11.131], [1.057, 1.199, 8.821], [6.973, 10.341, 8.832], [4.412, 6.795, 5.496], [4.245, 4.676, 7.999], [9.366, 8.758, 5.644], [4.045, 2.17, 8.582], [5.071, 7.114, 12.54], [7.913, 9.271, 6.225], [8.308, 4.665, 6.401], [7.144, 5.593, 5.597], [2.264, 9.379, 8.972], [1.286, 3.577, 13.272], [2.872, 6.86, 6.217], [5.365, 10.351, 8.474], [4.575, 6.38, 9.985], [7.734, 9.245, 7.874], [4.027, 8.817, 10.845], [6.051, 6.814, 6.011], [10.11, 1.736, 14.463], [7.751, 3.126, 6.375], [8.658, 10.208, 11.368], [10.281, 9.518, 14.456], [1.536, 7.543, 13.613], [1.545, 7.886, 11.07], [1.903, 3.441, 7.461], [7.621, 6.101, 11.946], [0.908, 4.65, 6.938], [2.03, 5.411, 11.802], [4.935, 7.799, 13.985], [0.64, 10.018, 6.955], [0.274, 8.526, 6.464], [4.538, 0.976, 7.624], [0.862, 1.095, 10.45], [1.712, 7.989, 5.826], [8.552, 0.353, 12.842], [6.102, 7.554, 22.812], [2.25, 5.821, 24.682], [2.144, 4.116, 21.295], [10.224, 2.326, 24.476], [8.809, 5.758, 17.526], [2.251, 9.322, 24.685], [5.293, 2.293, 22.419], [5.104, 5.798, 22.318], [3.83, 0.99, 22.238], [9.998, 5.932, 22.316], [8.066, 0.201, 15.376], [3.717, 9.32, 26.083], [6.381, 0.577, 24.981], [7.496, 2.328, 24.683], [4.969, 5.826, 24.499], [6.381, 7.575, 24.981], [8.886, 7.683, 22.411], [5.012, 0.574, 26.455], [9.743, 2.765, 20.317], [7.827, 4.077, 26.5], [10.254, 9.254, 22.37], [7.26, 3.832, 19.581], [1.875, 2.226, 20.686], [7.494, 9.327, 24.686], [5.834, 6.536, 20.357], [3.717, 2.32, 26.083], [8.974, 2.325, 26.064], [10.266, 7.576, 26.43], [7.826, 0.578, 26.498], [10.222, 5.825, 24.476], [3.716, 5.82, 26.081], [4.968, 9.326, 24.5], [8.151, 7.788, 19.55], [2.286, 0.407, 21.283], [2.569, 7.57, 26.499], [8.69, 10.201, 21.698], [2.569, 4.07, 26.499], [5.012, 7.572, 26.456], [1.137, 0.571, 24.964], [3.967, 3.842, 22.044], [1.943, 7.445, 20.637], [1.137, 4.07, 24.961], [0.311, 7.779, 18.556], [2.568, 0.57, 26.504], [4.369, 6.585, 17.106], [8.974, 5.824, 26.063], [6.739, 9.531, 16.231], [3.462, 8.887, 20.908], [10.267, 4.072, 26.432], [6.24, 4.202, 22.846], [10.264, 0.575, 26.431], [5.012, 4.074, 26.457], [6.063, 9.805, 20.29], [4.97, 2.327, 24.5], [6.313, 0.466, 22.913], [0.936, 9.259, 20.707], [7.046, 9.314, 22.153], [3.286, 6.216, 21.54], [2.252, 2.319, 24.685], [7.382, 5.707, 19.002], [1.136, 7.572, 24.961], [8.973, 9.325, 26.063], [4.848, 8.154, 19.69], [7.496, 5.826, 24.684], [0.982, 7.488, 22.657], [8.601, 5.448, 20.736], [7.827, 7.575, 26.498], [6.381, 4.076, 24.982], [10.222, 9.325, 24.476], [7.371, 2.232, 21.594], [1.058, 0.331, 22.817], [5.407, 2.001, 20.236], [8.37, 6.058, 14.664], [5.827, 5.523, 17.722], [8.805, 5.496, 13.053], [9.468, 10.136, 18.839], [5.418, 0.727, 19.09], [2.013, 2.408, 17.42], [8.422, 3.486, 21.042], [4.588, 10.393, 16.059], [3.282, 7.179, 18.789], [0.827, 5.726, 20.661], [4.693, 2.672, 13.453], [3.265, 4.801, 16.743], [9.542, 5.739, 15.945], [5.512, 8.288, 17.672], [0.152, 7.141, 15.811], [4.244, 3.232, 14.975], [4.741, 2.327, 17.771], [3.859, 0.017, 18.927], [4.312, 6.895, 15.146], [10.357, 4.244, 15.455], [6.23, 8.541, 14.605], [3.294, 10.195, 14.927], [1.02, 4.343, 22.853], [6.637, 0.448, 17.852], [3.501, 3.105, 12.205], [8.991, 4.057, 22.612], [4.861, 0.959, 13.591], [8.407, 8.515, 16.902], [3.338, 3.368, 17.747], [3.175, 4.078, 19.294], [9.283, 8.527, 18.45], [9.13, 3.798, 13.143], [6.169, 3.351, 13.047]]}, "structure_after_r2SCAN": {"cell_angstrom": [10.5, 10.5, 32.0], "elements": "O Si Si Si O O O Si O O O O O O O Si O O Si Si O O Si O O Si O O Si O Si O Si O Si O O O Si O O O O O Si Si O O O Si O O O O Si O O Si O O O O O Si O Si O Si Si Si O O O O Hf O O O Hf Hf O Hf O Hf Hf O O Hf O O O O Hf O O O O Hf Hf O O O Hf O O Hf O O O O Hf O Hf Hf O O Hf Hf Hf O O O O O O O O O Hf O O Hf Hf Hf Hf O O O O Hf O O O O O O Ge O Tc O Tc O O O Tc O Ge O O O O O O O O Tc O O O O O O Tc O Tc O O", "tags": "000101011001010100111011011100010111100000010000100101010111101011000101121212111112222212121112122222221121222112121211212212111121221211222111111111111111111111111111111111111", "positions_angstrom": [[7.743, 0.365, 5.83], [9.655, 6.299, 8.449], [7.18, 1.645, 6.705], [8.08, 7.345, 10.953], [1.966, 5.513, 6.032], [2.686, 3.877, 9.967], [10.245, 7.582, 7.664], [2.5, 9.146, 10.529], [1.978, 0.06, 11.174], [6.762, 8.245, 5.636], [7.498, 1.3, 8.283], [9.939, 0.381, 10.632], [8.402, 5.485, 7.798], [2.613, 1.198, 14.634], [0.429, 5.288, 8.371], [9.445, 0.368, 14.22], [3.124, 0.401, 7.057], [3.268, 7.054, 7.795], [0.985, 8.338, 14.655], [2.105, 3.71, 11.555], [4.037, 9.243, 13.581], [9.973, 4.476, 6.079], [5.104, 7.602, 10.919], [6.628, 7.854, 10.418], [5.882, 6.712, 7.623], [1.394, 6.755, 12.142], [8.809, 8.63, 11.604], [7.36, 10.398, 10.405], [1.796, 0.036, 7.927], [5.55, 1.588, 6.506], [4.544, 6.226, 8.381], [10.347, 6.454, 12.464], [3.195, 3.532, 8.473], [9.108, 6.762, 9.87], [10.631, 3.307, 13.968], [2.224, 9.172, 15.502], [0.978, 2.533, 11.115], [1.057, 1.199, 8.821], [6.973, 10.341, 8.832], [4.412, 6.795, 5.496], [4.245, 4.676, 7.999], [9.366, 8.758, 5.644], [4.045, 2.17, 8.582], [5.166, 7.202, 12.502], [7.913, 9.271, 6.225], [8.308, 4.665, 6.401], [7.144, 5.593, 5.597], [2.264, 9.379, 8.972], [1.524, 3.518, 13.221], [2.872, 6.86, 6.217], [5.365, 10.351, 8.474], [4.591, 6.401, 9.984], [7.734, 9.245, 7.874], [4.085, 8.86, 10.812], [6.051, 6.814, 6.011], [10.295, 1.746, 14.352], [7.751, 3.126, 6.375], [8.673, 10.226, 11.358], [10.474, 9.549, 14.269], [1.832, 7.638, 13.476], [1.631, 7.85, 10.97], [1.903, 3.441, 7.461], [7.733, 6.136, 11.996], [0.908, 4.65, 6.938], [2.144, 5.389, 11.802], [5.132, 7.939, 13.918], [0.64, 10.018, 6.955], [0.274, 8.526, 6.464], [4.538, 0.976, 7.624], [0.883, 1.089, 10.446], [1.712, 7.989, 5.826], [8.593, 0.376, 12.837], [7.027, 7.114, 22.606], [3.181, 5.399, 24.518], [3.064, 3.713, 21.186], [11.154, 1.904, 24.311], [9.374, 5.794, 17.448], [3.182, 8.899, 24.52], [6.355, 1.917, 22.261], [5.972, 5.328, 22.204], [5.144, 0.582, 21.261], [10.858, 5.498, 22.154], [8.355, 0.206, 15.406], [4.648, 8.898, 25.918], [7.312, 0.155, 24.816], [8.428, 1.906, 24.519], [5.9, 5.404, 24.334], [7.312, 7.153, 24.816], [9.798, 7.33, 22.309], [5.943, 0.152, 26.291], [10.632, 2.454, 19.956], [8.758, 3.655, 26.335], [11.241, 8.88, 22.2], [8.226, 3.411, 19.176], [2.74, 1.815, 20.629], [8.425, 8.904, 24.521], [6.531, 5.934, 20.257], [4.648, 1.898, 25.918], [9.905, 1.903, 25.899], [11.197, 7.153, 26.266], [8.756, 0.156, 26.334], [11.153, 5.402, 24.311], [4.647, 5.398, 25.916], [5.9, 8.904, 24.335], [8.352, 7.543, 19.423], [3.22, -0.016, 21.009], [3.5, 7.148, 26.334], [9.642, 9.786, 21.55], [3.5, 3.648, 26.334], [5.943, 7.15, 26.291], [2.068, 0.148, 24.799], [4.88, 3.35, 21.961], [2.895, 7.013, 20.632], [2.068, 3.648, 24.796], [0.526, 7.834, 18.342], [3.499, 0.148, 26.339], [4.903, 6.428, 16.979], [9.905, 5.402, 25.898], [6.997, 9.519, 16.175], [4.469, 8.408, 20.852], [11.198, 3.65, 26.267], [7.212, 3.777, 22.653], [11.195, 0.153, 26.266], [5.943, 3.652, 26.292], [6.817, 9.553, 20.08], [5.901, 1.905, 24.335], [7.259, 0.065, 22.763], [1.909, 8.874, 20.499], [8.108, 8.832, 22.227], [4.114, 5.702, 21.531], [3.182, 1.897, 24.52], [8.029, 5.322, 18.874], [2.067, 7.149, 24.796], [9.904, 8.902, 25.899], [5.795, 7.708, 19.608], [8.427, 5.404, 24.519], [1.884, 7.108, 22.531], [9.365, 5.08, 20.548], [8.758, 7.153, 26.333], [7.312, 3.654, 24.817], [11.153, 8.903, 24.311], [8.209, 1.802, 21.192], [2.137, -0.12, 22.649], [6.128, 2.133, 19.705], [8.592, 6.054, 14.663], [6.456, 5.464, 17.547], [8.98, 5.535, 13.027], [9.519, 10.018, 18.809], [5.924, 0.483, 19.342], [1.956, 2.611, 17.238], [9.296, 3.095, 20.714], [4.694, 10.372, 16.105], [4.076, 6.844, 18.8], [1.652, 5.4, 20.531], [4.962, 2.736, 13.183], [3.44, 4.96, 16.598], [9.897, 5.768, 15.806], [5.98, 8.194, 17.543], [0.445, 7.194, 15.638], [4.774, 3.751, 14.492], [4.688, 2.431, 17.034], [4.31, 0.059, 18.916], [4.554, 7.077, 15.12], [10.647, 4.255, 15.338], [6.443, 8.702, 14.466], [3.497, 10.315, 14.9], [1.88, 3.96, 22.686], [6.729, 0.388, 17.781], [3.631, 2.971, 12.042], [9.908, 3.587, 22.296], [5.01, 1.083, 13.752], [8.664, 8.43, 16.75], [3.4, 3.429, 17.472], [3.63, 3.916, 19.123], [9.463, 8.423, 18.332], [9.354, 3.844, 13.058], [6.418, 3.097, 12.447]]}, "run_times": ["melt and quench of 2 cells with the learned potential PET-MAD, 64 runs (177 atoms): 2,318 to 9,558 s each on 4 vCPUs (AMD EPYC, Intel Xeon).", "r²SCAN relaxation, 124 runs (177 atoms): 171 to 2,116 s each on 16 vCPUs (AMD EPYC, Intel Xeon).", "HSE06 single point, 3 runs (177 atoms): 938 to 993 s each on 16 vCPUs (AMD EPYC)."]}